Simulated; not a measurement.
{"formula": "Na2ZrGe2O7", "space_group": "P-1", "property": "relaxed structure and formation energy", "method": {"name": "r²SCAN", "program": "dft", "known_error": "On oxides and halides in our tests, it missed measured formation enthalpies by 0.07 eV per atom and volumes by 1% on average. Its competing phases and elements may have used any of our builds. Put on one zero, their energies agreed within 0.13 meV per atom in nine of ten, but about one magnetic run in fifty ended in another state."}, "notes": ["A learned potential took the relaxation's first steps, and DFT finished it. No distortion of lower symmetry was looked for, except any that an order of spins or orbitals brings, so the crystal may be unstable against one.", "The hull is built from a list of measured and predicted phases of these elements, in the same method. Most of those were relaxed by a learned potential and then loosely by DFT, which in a few left the potential's cell as it was.", "In our tests the cohesive energies of 22 transition metals missed by 0.4 eV per atom on average, and a compound carries its elements' errors in proportion.", "A label such as Na1 counts that element's sites, in the structure's order.", "The formation energy is relative to bcc Na, ω-Zr (lower in r²SCAN than its usual form), diamond Ge and O₂ molecules.", "Our list of phases has no other structure of this formula, so none was compared.", "The gap in r²SCAN is typically 20 to 30% too narrow, by our tests."], "values": {"formation_energy_eV_per_atom": -2.381, "energy_above_hull_meV_per_atom": 0, "cohesive_energy_eV_per_atom": 5.34, "band_gap_eV": 4.55, "gap_is_direct": true, "least_direct_gap_eV": 4.55, "density_g_per_cm3": 4.06, "volume_Å3_per_atom": 13.45, "magnetic_order": "none", "dimensions_of_bonding": 3, "is_polar": false, "nearest_neighbours_Å": {"Ge–O": 1.72, "Zr–O": 2.05, "Na–O": 2.32}, "neighbours": {"Na1": "7 O (5 at 2.32 to 2.50 and 2 at 3.16 to 3.17 Å) and 3 Ge (1 at 3.13, 1 at 3.14 and 1 at 3.21 Å) [2 more O at 3.63 to 3.65 Å]", "Na2": "8 O at 2.42 to 2.95 Å [2 more O at 3.53 to 3.61 Å]", "Zr": "6 O at 2.05 to 2.15 Å [ZrO₆ octahedron, angles 86 to 96°]", "Ge1 and Ge2": "4 O at 1.72 to 1.81 Å [GeO₄ tetrahedron, angles 100 to 117°]", "O1": "1 Ge at 1.72 Å, 1 Zr at 2.06 Å (Ge–O–Zr 156°) and 2 Na at 2.48 and 3.16 Å", "O2": "1 Ge at 1.76 Å, 1 Zr at 2.12 Å (Ge–O–Zr 131°) and 2 Na at 2.41 and 2.44 Å", "O3": "2 Ge at 1.81 Å (120° apart) and 3 Na (1 at 2.36, 1 at 2.50 and 1 at 3.17 Å)", "O4 and O7": "1 Ge at 1.74 to 1.75 Å, 1 Zr at 2.12 to 2.15 Å and 3 Na (1 at 2.32 to 2.42 and 2 at 2.73 to 2.95 Å)", "O5 and O6": "1 Ge at 1.72 to 1.73 Å, 1 Zr at 2.05 to 2.06 Å (Ge–O–Zr 152 to 167°) and 1 Na at 2.43 to 2.48 Å"}, "shortest_distances_of_other_pairs_Å": {"Ge–Ge": 3.12, "Na–Na": 3.27, "Na–Zr": 3.39, "Zr–Ge": 3.39}, "lowest_mixture_of_other_formulas": [{"formula": "Na4Ge9O20", "space_group": "I4_1/a", "share_of_atoms": 0.393, "formation_energy_eV_per_atom": -1.894, "structure_is_from": "the Materials Project"}, {"formula": "Na2GeO3", "space_group": "Cmc2_1", "share_of_atoms": 0.357, "formation_energy_eV_per_atom": -1.948, "structure_is_from": "the Materials Project"}, {"formula": "ZrO2", "space_group": "P2_1/c", "share_of_atoms": 0.25, "formation_energy_eV_per_atom": -3.742, "structure_is_from": "the Materials Project"}], "energy_above_that_mixture_meV_per_atom": -6}, "structure": {"cell": {"a": 5.641, "b": 6.65, "c": 9.157, "alpha": 70.23, "beta": 89.02, "gamma": 87.21}, "sites": [["Na", "2i", 0.2255, 0.4085, 0.1192], ["Na", "2i", 0.2699, 0.1571, 0.5055], ["Zr", "2i", 0.2678, 0.8014, 0.2771], ["Ge", "2i", 0.1977, 0.5529, 0.6644], ["Ge", "2i", 0.2755, 0.8536, 0.8561], ["O", "2i", 0.0471, 0.0202, 0.7532], ["O", "2i", 0.1021, 0.504, 0.3409], ["O", "2i", 0.2149, 0.5928, 0.8493], ["O", "2i", 0.2517, 0.7906, 0.5142], ["O", "2i", 0.2793, 0.7969, 0.0545], ["O", "2i", 0.4026, 0.3504, 0.6693], ["O", "2i", 0.4461, 0.0905, 0.2301]], "relaxed_in": "r²SCAN", "before_relaxation": {"source": "a calculated one from the Materials Project", "space_group": "P-1", "cell": {"a": 5.709, "b": 6.757, "c": 9.265, "alpha": 70.48, "beta": 88.73, "gamma": 86.9}, "sites": [["Na", "2i", 0.2296, 0.402, 0.1164], ["Na", "2i", 0.2658, 0.1553, 0.5041], ["Zr", "2i", 0.2707, 0.7982, 0.2763], ["Ge", "2i", 0.1952, 0.5536, 0.6648], ["Ge", "2i", 0.2755, 0.8562, 0.8554], ["O", "2i", 0.0423, 0.0196, 0.7582], ["O", "2i", 0.1048, 0.5036, 0.3361], ["O", "2i", 0.217, 0.5953, 0.8493], ["O", "2i", 0.2426, 0.7888, 0.5131], ["O", "2i", 0.2899, 0.7974, 0.0534], ["O", "2i", 0.3992, 0.3518, 0.6676], ["O", "2i", 0.4495, 0.0853, 0.2353]]}}, "notes_on_the_results": {"notes": ["Through its 7 O, Na1 shares edges with 3 Na, 2 Zr and 4 Ge, and corners with 4 Na and 2 Ge. Through its 8 O, Na2 shares faces with 1 Na and 1 Zr, edges with 2 Na, 2 Zr and 2 Ge, and corners with 4 Na, 1 Zr and 4 Ge. Through its 6 O, Zr shares a face with 1 Na, edges with 4 Na, and corners with 1 Na and 6 Ge. Through its 4 O, Ge1 shares edges with 2 Na, and corners with 5 Na, 3 Zr and 1 Ge (Ge–O–Ge 120°). Through its 4 O, Ge2 shares edges with 4 Na, and corners with 1 Na, 3 Zr and 1 Ge (Ge–O–Ge 120°).", "The relaxed crystal is itself among the listed phases, one from the Materials Project, and the Materials Project or the COD lists a sample in its space group.", "No moments survive from a start with parallel spins.", "The band gap is direct, at Γ."]}, "run_times": {"relaxation_and_ground_state": ["The learned potential PET-MAD, first guess at the structure, which DFT may not use (24 atoms): 11 s on 4 vCPUs (AMD EPYC).", "r²SCAN single point, 2 runs (24 atoms): 11 s (36 k-points, spin-polarised) and 19 s (144 k-points) on 16 vCPUs.", "r²SCAN relaxation (24 atoms, 36 k-points, 6 steps): 4 s on one H100 GPU.", "r²SCAN single point with band energies (24 atoms, 36 k-points, bands at 100 k-points): 10 s on 16 vCPUs (AMD EPYC).", "r²SCAN single point with band energies (24 atoms, 36 k-points, bands at 7 k-points): 10 s on 4 vCPUs (Intel Xeon 6975P-C).", "Together these used 12 vCPU-minutes and 4 s of an H100."]}}